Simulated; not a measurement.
{"film": "amorphous In–Ga oxide (In:Ga = 1:5)", "defect": "one added H", "method": "Plane-wave PAW DFT in VASP 6.6.1, with the potentials In_d, Ga_d_GW, Zn, O and H, at 450 eV, in a periodic amorphous cell of about 72 metal atoms, made self-consistent at the one k-point (¼, ¼, ¼). Each run begins with a rough one in PBEsol, which in a charged cell gives a BRMIX warning, as it starts from neutral atoms. Every run is a single point at a structure that r²SCAN relaxed in our DFT code, in a cell that a learned potential had quenched. A defect's structure is a minimum from a search about one site. It needn't be the lowest there, nor its charge the stable one. The cell has one defect for about 100 O, and a uniform background cancels any charge. Its O are matched to the perfect film's by the least movement, which also names any vacant site, and a distance from the defect is from the nearest of that site and its H. r²SCAN and LAK are meta-GGAs, and HSE06 is a screened hybrid. A quadrupole coupling, as NMR sees it, is C_Q = eQV_zz/h, where V_zz is the largest principal value in size of the electric field gradient at the nucleus, with the atoms at rest and no spin. η is that tensor's asymmetry, from 0 to 1, and near 1 the sign of C_Q means little. Q is 2.85783 for ²H, −25.58 for ¹⁷O, 772 for ¹¹⁵In, 107 for ⁷¹Ga and 122 for ⁶⁷Zn, in mb (Pyykkö, Mol. Phys. 116, 1328, 2018), the last good to 8%. The cores are frozen, so their polarisation is left out. The atoms described are any H, any hydroxyl's O, the nearest metal to any H on metal and, where electrons are trapped, the nearby metal or pair of metals whose spheres gain most s electrons in r²SCAN. Beside an H, those must also match the metals that hold the electrons in our DFT code. If that leaves no O or no metal, the most changed one is added, which is that within 4 Å whose 1s level the defect moves most, up or down. In, Ga and Zn count as bonded to O within 2.65, 2.35 and 2.5 Å, and to H within 2.45, 2.2 and 2.25, and H to O within 1.3.", "film's_making": "The film is modelled by 8 cubic, periodic and stoichiometric cells of 180 atoms, with no surface and no hydrogen of their own. A learned potential cooled each from a melt, at 10 K/ps from 1,900 to 700 K, at no pressure. r²SCAN relaxed the cells to zero pressure, though a cube keeps a shear stress of about 1 GPa, and aged them: it put a vacancy (neutral, and +2) or a proton at each O, or a hydride beside each metal atom, relaxed, undid that and relaxed again, and kept any form that was over 0.04 eV lower with no O–O or metal–metal bond. A wider search can still find lower ones. A sputtered or ALD film isn't made so, and its structure may differ.", "known_errors": "Against PySCF's r²SCAN with all electrons in 11 small molecules, the gradients at In, Ga and Zn were on average 10 to 12% too small with the usual potentials, and 2 to 4% with semicore ones, which free the next s and p shells. With either they were about 4% too small at O, and 3% too large at H. In four cells of amorphous InGaZnO₄, semicore potentials raised In's by 10%, Ga's by 9% and Zn's by 4%. No value here is corrected for that. In five defects' cells with the usual potentials, a cutoff of 600 eV or four k-points moved an element's in r²SCAN by under 1% on average. No larger cell was tried, and no second code has repeated a film.", "lab_check": "Against seven measured couplings of Zn, Ga and O in crystalline oxides and hydroxides, r²SCAN's median miss was 20%, which misses our bar of 15%, LAK's 20% and HSE06's 18%. r²SCAN's were 20 to 26% too small at three Ga, 43% at the one Zn, and up to 17% too large at three O. With semicore potentials, which we tried afterwards, its median miss was 18%. We found none at In or H, or in a film.", "series": "Quadrupole couplings: added H atoms in amorphous In–Ga oxide (In:Ga = 1:5)", "cell": {"name": "cell 1, site 81", "atoms_with_no_defect": "In12 Ga60 O108", "side_Å": 12.97, "film's_density_g/cm³": 5.5}, "charge": "−1", "hydrogen_is": "a hydroxyl", "atoms_within_4_Å_of_the_defect_or_described_below,_by_their_numbers_in_this_cell,_xyz_in_Å": "H 180: 0.00 0.00 0.00; O 134: 0.25 0.03 0.97; O 172: -0.08 0.02 -1.57; Ga 23: 2.08 -0.38 0.84; Ga 69: -1.20 -0.96 1.81; O 81: 1.64 -1.88 -0.53; O 139: -2.43 -0.68 0.35; In 7: -0.52 2.09 -1.52; O 178: 2.51 0.58 -0.67; Ga 60: 1.78 -0.41 -2.14; Ga 45: 0.07 -2.93 -0.53; O 102: -0.63 -2.76 1.21; O 80: -1.91 2.43 0.00; Ga 48: -2.90 1.08 0.83; Ga 63: -1.04 -0.94 -2.88; O 165: -1.98 0.63 2.45; O 119: -1.05 -2.65 -1.99; O 105: 2.29 -1.48 2.31; O 123: 0.72 3.53 -0.43; O 89: -0.16 -1.48 3.41; O 140: -2.83 -0.48 -2.42; O 176: 0.76 -1.40 -3.50; Ga 35: 0.44 2.12 -3.81", "about_this_form": ["Its H is bonded as at charge +1, and metals nearby trap the two further electrons. Except in Ga-rich films with no In, such forms nearly always lie over their site's form at +1 in HSE06, even with the Fermi level at the conduction edge."], "nuclei": [{"nucleus": "²H of atom 180", "is": "a hydroxyl's H", "neighbours_(and_how_many_O_each_metal_has)": "nearest O at 1.004 and 1.58 Å; its O has Ga at 1.88 Å (5 O), Ga at 1.95 Å (6 O)", "C_Q_MHz": {"r²SCAN": 0.178, "LAK": 0.174, "HSE06": 0.179}, "η": {"r²SCAN": 0.08, "LAK": 0.09, "HSE06": 0.08}}, {"nucleus": "¹⁷O of atom 134", "is": "a hydroxyl's O", "neighbours_(and_how_many_O_each_metal_has)": "Ga at 1.88 Å (5 O), Ga at 1.95 Å (6 O); H at 1.004 Å", "from_the_defect_Å": 1.0, "in_the_perfect_film": "Ga at 1.85 Å (5 O), Ga at 1.94 Å (6 O), In at 2.06 Å (5 O)", "moved_from_there_Å": 0.15, "in_the_perfect_film_in_r²SCAN": {"C_Q_MHz": 5.15, "η": 0.3}, "C_Q_MHz": {"r²SCAN": 5.49, "LAK": 5.36, "HSE06": 5.61}, "η": {"r²SCAN": 0.54, "LAK": 0.67, "HSE06": 0.51}}, {"nucleus": "¹¹⁵In of atom 7", "is": "a metal with a share of the trapped electrons", "neighbours": "O at 2.09, 2.12 and 2.19 Å; nearest metal Ga at 2.48 Å", "from_the_defect_Å": 2.64, "in_the_perfect_film": "O at 2.06, 2.09, 2.10, 2.11 and 2.41 Å; nearest metal Ga at 3.08 Å", "moved_from_there_Å": 1.27, "s_electrons_gained_in_r²SCAN": 0.19, "in_the_perfect_film_in_r²SCAN": {"C_Q_MHz": -129, "η": 0.99}, "C_Q_MHz": {"r²SCAN": -399, "LAK": -407, "HSE06": -424}, "η": {"r²SCAN": 0.87, "LAK": 0.82, "HSE06": 0.83}}, {"nucleus": "⁷¹Ga of atom 35", "is": "a metal with a share of the trapped electrons", "neighbours": "O at 1.85, 1.86 and 1.87 Å; nearest metal In at 2.48 Å", "from_the_defect_Å": 4.38, "in_the_perfect_film": "O at 1.82, 1.83, 1.85 and 1.88 Å; nearest metal Ga at 2.89 Å", "moved_from_there_Å": 0.28, "s_electrons_gained_in_r²SCAN": 0.1, "in_the_perfect_film_in_r²SCAN": {"C_Q_MHz": -20.0, "η": 0.4}, "C_Q_MHz": {"r²SCAN": 18.7, "LAK": -19.2, "HSE06": 19.5}, "η": {"r²SCAN": 0.97, "LAK": 1.0, "HSE06": 0.97}}], "other_atoms_within_4_Å": {"columns": "the atom (and its neighbours), its distance from the defect in Å, C_Q in MHz in the perfect film in r²SCAN, the same here in r²SCAN, LAK and HSE06, and η here in r²SCAN", "rows": ["O 172 (InGa2) 1.58 5.99 3.37 3.23 3.52 0.48", "Ga 23 (5 O) 2.27 -21.8 -30.3 -30.6 -31.6 0.75", "Ga 69 (6 O) 2.38 11.7 10.4 10.6 10.7 0.89", "O 81 (InGa3) 2.55 -1.99 -2.62 -2.56 -2.63 0.87", "O 139 (Ga3) 2.55 4.36 4.99 4.74 5.17 0.18", "O 178 (InGa2, was In2Ga2) 2.67 -1.52 4.68 4.30 4.94 0.22", "Ga 60 (6 O, was 5 O) 2.81 12.2 14.8 14.9 15.1 0.27", "Ga 45 (4 O) 2.98 12.3 11.6 11.6 12.0 0.16", "O 102 (Ga4) 3.08 -4.06 -4.19 -4.02 -4.32 0.36", "O 80 (InGa2) 3.10 5.28 4.69 4.44 4.85 0.43", "Ga 48 (5 O) 3.20 -17.1 -16.1 -16.1 -16.7 0.68", "Ga 63 (5 O) 3.21 -16.4 -13.8 -13.9 -14.3 0.97", "O 165 (Ga3) 3.21 4.03 4.36 4.09 4.52 0.55", "O 119 (Ga3) 3.48 6.73 6.25 5.91 6.44 0.69", "O 105 (InGa2) 3.58 -3.43 3.74 3.56 3.84 0.79", "O 123 (InGa2) 3.63 6.64 6.32 5.88 6.53 0.53", "O 89 (In2Ga2) 3.72 1.29 1.29 1.28 1.31 0.42", "O 140 (Ga3) 3.75 5.50 5.62 5.36 5.77 0.59", "O 176 (Ga3) 3.85 5.77 4.93 4.60 5.11 0.70"]}, "run_times": ["r²SCAN ground state, with core levels and field gradients, in VASP, 2 runs (180 to 181 atoms): 590 to 679 s each on 16 vCPUs (AMD EPYC, Intel Xeon).", "LAK ground state, with core levels and field gradients, in VASP (181 atoms): 819 s on 16 vCPUs (AMD EPYC).", "HSE06 ground state, with core levels and field gradients, in VASP (181 atoms): 2,700 s on 16 vCPUs (AMD EPYC)."]}